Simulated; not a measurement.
{"property": "capture of carriers at a defect's level", "host": "silicon", "formula": "Si", "space_group": "Fd-3m", "defect": "Zn on a site of Si next to an interstitial Cu", "symbol": "Zn_Si–Cu_i", "level": "(+1/0)", "series": ["Capture at the levels of Zn_Si–Cu_i in silicon", "Capture at the (+1/0) level of Zn_Si in silicon, alone and with a neighbouring defect", "Capture at the (+1/0) level of Cu_i in silicon, alone and with a neighbouring defect"], "method": "Every value is calculated by DFT, and not measured, in our plane-wave PAW DFT code. Each is under its method's name: the screened hybrid HSE06; DD-r²SCAN, which is r²SCAN with a share of 1/ε∞ = 0.089 of unscreened exact exchange; the middle-range hybrid HISS; or plain r²SCAN, whose gap is too narrow. The cell has 216 sites, on r²SCAN's lattice, with a shifted 2×2×2 k-mesh and smooth cutoffs centred on 360 eV (HSE06 and HISS) and 450 eV (DD-r²SCAN and r²SCAN). Each charge's start came from a search of many sites, shapes and spins in r²SCAN and HSE06, on an earlier build. HSE06 relaxed those starts. To find two states that a downhill path joins, one charge's structure is then given the other charge and relaxed. Each method relaxed both states at those spins, and followed each along the line through the minima, with closed shells kept unpolarised. Lower electronic states were searched for at both minima's structures, and not at the other points. The points take a looser SCF tolerance than the default, which moved a test's energy by under 0.2 meV. Where the carrier leaves its orbital on the defect, the difference of the two curves is extended as a straight line. Levels have Kumagai and Oba's correction (Phys. Rev. B 89, 195205), and count from that method's own band edges. Cross-sections follow Alkauskas, Yan and Van de Walle (Phys. Rev. B 90, 075202), on each method's anharmonic curves. All take HSE06's electron–phonon coupling with the bands within 26 meV of the edge, uncorrected for the cell's charge, and a point charge's Sommerfeld factor at HSE06's harmonic mean mass. That analysis is by our own code. There is no spin–orbit coupling, dispersion term, vibrational entropy or narrowing of the gap by vibrations.", "lab_check": {"result": "This kind missed most of the marks that were set before it was compared with measurements. Only its levels passed. The figures are HSE06's, mostly for Si, Ge and GaN, and no gate oxide or silicon nitride was checked.", "levels": "Passed in HSE06 and DD-r²SCAN, and missed in the other two. 55 of 57 were found, and missed by 0.13 eV on average (10% of the gap), and by up to 0.67. DD-r²SCAN's missed by 0.13, HISS's by 0.18 and r²SCAN's by 0.28. Differences within a host missed by 0.14 eV, which is 90% of their mean size, though those over 0.2 eV had the right sign in 93% of pairs. The only three in oxides (Ga₂O₃ and ZnO) were all about 0.4 eV too shallow (34 to 71% of their depth). HSE06's gaps of GaN and AlN are 8% too narrow, and the other hybrids' 5 to 16% too wide. Oxides' gaps may be further off.", "relaxation_energies": "Missed. 20 were too large by 0.17 eV on average (53% of the measured mean), as an offset and not a factor, and the other hybrids' were larger still. In GaN about 0.07 eV of that comes from how the measured ones are defined. Changes within a host were good to 28%, and those over 0.1 eV had the right sign in 96% of pairs. Ten phonon energies were 37% too low, largely as they leave out the ions beyond the cell.", "light": "Missed. All 16 energies were too low, by 0.45 eV on average (17%; DD-r²SCAN's missed by 12% and HISS's by 11%) and by up to 1.3 in ZnO, though changes over 0.2 eV within a host all had the right sign. Ten widths in GaN were within 11% on average, but their order was unreliable.", "cross_sections": "Missed badly. 30 of 44 got a value. The 16 that release under three times their relaxation energy were off by a median factor of 10, and by up to 10⁵. The other 14 were off by a median factor of about 6,000, and by up to 10¹⁰ or more, nearly all too low, as were all 7 at attractive centres.", "barriers": "Missed. The cross-sections' own had a value for only 11, which missed by 0.02 eV on average, or as much as their size. Of the 16 classical barriers on the curves, 8 were under 0.1 eV, and the rest were 0.12 to 2.3 eV. So a high barrier or a small cross-section here doesn't show that the real capture is slow."}, "known_error": "A random sample, of 69 levels of 25 defects, was repeated in HSE06 in a cell about twice as large, at one k-point. In gaps over 2 eV the levels moved by 0.3% of the gap on average, the relaxation energies by 1.5% of their mean and the barriers by 5% of theirs. In narrower gaps those were 1.3%, 7% and 27%, the last mostly in a few cases. Cross-sections typically moved under twofold, but at worst by over 10⁵ (in Ge). By the later, fuller set of those repeats, about one in nine distances between the minima, and one in seven Huang–Rhys factors, moved by 10% or more. Searching 26 crossings in all coordinates changed their barriers by about 20% of their mean, and lowered 5 by over 0.1 eV. In a small cell, VASP's HSE06 repeated 172 sums of the two relaxation energies to 0.3% of their mean in the wider gaps, and to 0.5% in the narrower. In one more it ended in another electronic state, and was 55% higher. A barrier that rests on an extended curve is rough. Searching 61 defects again, with three times the random moves, found a lower state at 7 of their 183 stable charges (4%).", "definitions": "Q is the mass-weighted distance along the straight line from the higher charge's minimum (x = 0) to the lower's (x = 1). A charge's relaxation energy is its energy at the other's structure above its own minimum. Its phonon energy is from the cell's curvature along Q about that minimum, and its Huang–Rhys factor counts the phonons in its relaxation. A barrier on the curves is the least classical energy at which the two states meet, with the carrier at its band's edge. Tunnelling or a crossing off the line can make a real activation energy far lower, and a repulsive centre's field adds to it. Marcus's is (released − λ)²/4λ, for the mean relaxation energy λ, where the two are within twofold. A capture is inverted if it releases more than the final charge's relaxation energy. Light's energies are vertical ones, between the level and that band's edge. They're given where they lie in the gap and both charges keep the carrier on the defect, and don't show that it glows. A width is at half height, for a Gaussian. It takes one vibration along the line for all those in the cell, and so is narrower than they would give wherever soft and stiff ones both take part. A cross-section is for direct capture by many phonons alone, into one final structure, and is the coefficient over √(3kT/m), with the density-of-states mass. It leaves out capture through excited or hydrogen-like states, other vibrations, Auger capture and light, so a real one can be far larger. The carrier is taken to be in its band, though many oxides trap holes by themselves. A host's atom between the sites, with an empty site beside it, has sometimes just swung aside by about 1 Å, with its bonds whole. A small v is a vacancy.", "notes_with_values_in_HSE06_unless_they_name_another_method": ["Some of these results are doubtful; see the notes after them."], "band_gap_eV": {"HSE06": 1.14, "DD-r²SCAN": 1.15, "HISS": 1.42, "r²SCAN": 0.77}, "level_above_valence_band_eV": {"HSE06": 0.06, "DD-r²SCAN": 0.05, "HISS": 0.16, "r²SCAN": -0.06}, "distance_between_the_minima_u½Å": {"HSE06": 1.46, "DD-r²SCAN": 1.35, "HISS": 1.66, "r²SCAN": 0.84}, "longest_move_of_an_atom_Å": {"HSE06": 0.12, "DD-r²SCAN": 0.1, "HISS": 0.15, "r²SCAN": 0.06}, "states": [{"charge": 1, "net_spin_μB": 2, "structure_in_HSE06": "One Cu lies between the sites, with 1 Zn at 2.34 Å and 9 Si at 2.55 to 2.94 Å. One Zn lies on a 4-fold site of Si, with 4 Si at 2.27 to 2.56 Å and 1 Cu at 2.34 Å. Those two atoms are 2.34 Å apart.", "relaxation_is_a_rough_one_from_an_extended_curve_in": "DD-r²SCAN", "relaxation_energy_eV": {"HSE06": 0.09, "DD-r²SCAN": 0.08, "HISS": 0.13, "r²SCAN": 0.02}, "phonon_energy_meV": {"HSE06": 20, "DD-r²SCAN": 19, "HISS": 20, "r²SCAN": 16}, "Huang_Rhys_factor": {"HSE06": 4.8, "DD-r²SCAN": 4.0, "HISS": 6.6, "r²SCAN": 1.4}}, {"charge": 0, "net_spin_μB": 1, "structure_in_HSE06": "One Cu lies between the sites, with 1 Zn at 2.32 Å and 9 Si at 2.50 to 2.95 Å. One Zn lies on a 4-fold site of Si, with 4 Si at 2.27 to 2.64 Å and 1 Cu at 2.32 Å. Those two atoms are 2.32 Å apart.", "relaxation_energy_eV": {"HSE06": 0.11, "DD-r²SCAN": 0.09, "HISS": 0.15, "r²SCAN": 0.02}, "phonon_energy_meV": {"HSE06": 22, "DD-r²SCAN": 21, "HISS": 22, "r²SCAN": 18}, "Huang_Rhys_factor": {"HSE06": 5.1, "DD-r²SCAN": 4.3, "HISS": 6.9, "r²SCAN": 1.2}}], "electron_capture": {"reaction": "Zn_Si–Cu_i(+1) + e⁻ → Zn_Si–Cu_i(0)", "centre": "attractive", "energy_released_eV": {"HSE06": 1.09, "DD-r²SCAN": 1.09, "HISS": 1.26, "r²SCAN": 0.83}, "barrier_rests_on_an_extended_curve_in": "HSE06, DD-r²SCAN, HISS and r²SCAN", "barrier_on_the_curves_eV": {"HSE06": "1.8 to over 2.5, by where the extension begins", "DD-r²SCAN": "2.3 to over 2.5, by where the extension begins", "HISS": 1.76, "r²SCAN": "over 2.5"}, "Marcus's_barrier_eV": {"HSE06": 2.39, "DD-r²SCAN": "over 2.5", "HISS": 2.22, "r²SCAN": "over 2.5"}, "emitted_light_eV": {"HSE06": 0.98, "DD-r²SCAN": 1.0, "HISS": 1.11}, "its_width_at_0_K_eV": {"HISS": 0.14}, "absorbed_light_that_frees_the_carrier_eV": {"HISS": 1.39}, "doubts_on_the_cross_section": "An attractive centre often captures much faster through its hydrogen-like states.", "direct_multiphonon_cross_section_at_300_K_cm²": {"HISS": "under 1e-24", "r²SCAN": "under 1e-24"}, "in_HSE06": {"coupling_eV_per_u½Å": 0.0032, "coupling_taken_at": "Zn_Si–Cu_i(0)", "Sommerfeld_factor_at_300_K": 7.4}}, "hole_capture": {"reaction": "Zn_Si–Cu_i(0) + h⁺ → Zn_Si–Cu_i(+1)", "centre": "neutral", "energy_released_eV": {"HSE06": 0.06, "DD-r²SCAN": 0.05, "HISS": 0.16, "r²SCAN": -0.06}, "barrier_rests_on_an_extended_curve_in": "DD-r²SCAN, HISS and r²SCAN", "barrier_on_the_curves_eV": {"HSE06": 0.0, "DD-r²SCAN": 0.0, "HISS": 0.0, "r²SCAN": 0.08}, "Marcus's_barrier_eV": {"HSE06": 0.01, "DD-r²SCAN": 0.0, "HISS": 0.0, "r²SCAN": 0.08}, "absorbed_light_that_frees_the_carrier_eV": {"HSE06": 0.17, "DD-r²SCAN": 0.15, "HISS": 0.31}, "no_cross_section": "No usable electron–phonon coupling was obtained."}, "agreement_between_methods": {"the_level_lies": {"in the gap's lower half": "HSE06, DD-r²SCAN and HISS", "outside the gap": "r²SCAN"}, "the_lower_barrier_on_the_curves_is": {"the hole's": "HISS and r²SCAN"}, "the_electron's_capture_is": {"inverted": "HSE06, DD-r²SCAN, HISS and r²SCAN"}, "the_hole's_capture_is": {"not inverted": "HSE06, DD-r²SCAN and r²SCAN", "inverted": "HISS"}, "range_of_λ_among_the_hybrids_as_percent_of_its_mean": 52}, "atoms_in_HSE06": {"orbital_that_takes_the_carrier": "By Löwdin's projections at x = 0.5 and one k-point, which can make like atoms differ, it has 21% on Si7 (mostly p) and 19% on Si5 (mostly p), and 15% on the half of the atoms that is furthest from the defect.", "bonds_and_near_distances_that_change_most_Å_from_+1_to_0": ["Si5–Zn1 2.561 → 2.452", "Si7–Zn1 2.562 → 2.454", "Si6–Zn1 2.561 → 2.639", "Si2–Cu1 2.555 → 2.499", "Si6–Cu1 2.582 → 2.527", "Si3–Cu1 2.555 → 2.581"], "columns": "atom | place at x = 0, in Å from the defect's middle | move to x = 1, in Å | moments at x = 0 and 1, in μB", "nearest_atoms": ["Zn1 | -0.68 -0.68 0.68 | -0.04 -0.04 -0.10 | 0.21 0.10", "Cu1 | 0.68 0.68 -0.68 | 0.01 0.02 0.05 | 0.12 0.07", "Si1 | -1.99 -1.99 1.99 | 0.02 0.02 0.00 | 0.02 0.01", "Si2 | 2.27 2.27 0.52 | -0.01 -0.01 -0.01 | 0.02 0.03", "Si3 | 2.27 -0.52 -2.27 | -0.01 -0.03 0.02 | 0.02 0.00", "Si4 | -0.52 2.27 -2.27 | -0.03 -0.01 0.02 | 0.02 0.00", "Si5 | 0.92 -1.88 -0.92 | -0.01 0.01 0.08 | 0.20 0.05", "Si6 | 0.92 0.92 1.88 | -0.02 -0.02 0.00 | 0.20 0.23", "Si7 | -1.88 0.92 -0.92 | 0.01 0.00 0.08 | 0.20 0.05", "Si8 | 3.61 0.86 -0.86 | -0.01 -0.01 -0.01 | 0.01 0.00", "Si9 | 0.86 3.61 -0.86 | -0.01 -0.01 -0.01 | 0.01 0.00", "Si10 | 0.86 0.86 -3.61 | -0.01 -0.01 0.04 | 0.01 0.00"]}, "curves_in_HSE06": {"columns": "x | Q in u½Å | the cell's energy in eV above its own minimum, of Zn_Si–Cu_i(+1) | of Zn_Si–Cu_i(0). Brackets mark a point that the curve leaves out, as one charge's electrons are changing their state there or before it, and a dash one that wasn't obtained.", "points": ["-5.33 | -7.78 | 2.591 | –", "-3.86 | -5.64 | 1.391 | –", "-2.49 | -3.64 | 0.593 | –", "-1.20 | -1.76 | 0.140 | (0.255)", "0.00 | 0.00 | 0.000 | (0.110)", "0.25 | 0.37 | 0.006 | 0.065", "0.50 | 0.73 | 0.024 | 0.029", "0.75 | 1.10 | 0.053 | 0.007", "1.00 | 1.46 | 0.093 | 0.000", "2.09 | 3.06 | (0.339) | 0.147", "3.20 | 4.68 | – | 0.607", "4.33 | 6.32 | – | 1.395", "5.55 | 8.11 | – | 2.573"]}, "host_crystal": {"primitive_cell_Å": ["0.0000 2.7221 -2.7221", "-2.7221 -2.7221 0.0000", "0.0000 2.7221 2.7221"], "supercell_matrix": [[-3, -6, -3], [-3, 0, 3], [-3, 0, -3]], "nearest_image_Å": 16.3, "means_over_directions_in_HSE06": {"optical_permittivity": 11.22, "static_permittivity": 11.2}, "masses_of_one_band_and_valley_in_HSE06": {"electron": {"density_of_states": 0.32, "harmonic_mean": 0.26}, "hole": {"density_of_states": 0.57, "harmonic_mean": 0.22}}}, "notes_on_the_results": {"notes_with_values_in_HSE06_unless_they_name_another_method": ["Zn_Si–Cu_i(+1) has parallel spins that are shared among several atoms, which a hybrid's single determinant may favour too much.", "In the search for starts Zn_Si–Cu_i(+1) had another spin within 0.1 eV, so its spin is undecided.", "In r²SCAN the search's lowest Zn_Si–Cu_i(+1) had a net spin of 0 μB, but that method's values here are at HSE06's spin.", "In HSE06 and DD-r²SCAN the range of the electron's barrier includes an extension from a point at which two orbitals seem to mix, which tends to be too high.", "In HSE06 and DD-r²SCAN the carrier changes its orbital on the defect between the minima. The curves keep to one orbital, so barriers beyond that change are less sure.", "In r²SCAN the level lies outside the gap, so one of the two charges would give up its carrier to a band.", "In r²SCAN the curves leave out one or more points at or between the minima, from where the energy or slope breaks from their trend, so barriers beyond that are less sure.", "In r²SCAN the carrier's orbital reaches across much of the cell, so its values may depend on the cell's size."]}, "run_times": ["HSE06 relaxation and search for lower electronic states in our DFT code, 3 runs (217 atoms): 41 to 105 s each on one H100.", "HSE06 in our DFT code: both charges' relaxations, the points of both curves, and the searches for lower electronic states (217 atoms): 447 s on one H100.", "HSE06 relaxation of the perfect supercell, and band edges in the primitive cell, in our DFT code (216 atoms): 15 s on one H200.", "HSE06 electron–phonon couplings with the band edges in our DFT code (217 atoms): 229 s on one H100.", "DD-r²SCAN in our DFT code: both charges' relaxations, the points of both curves, and the searches for lower electronic states (217 atoms): 888 s on one H100.", "DD-r²SCAN relaxation of the perfect supercell, and band edges in the primitive cell, in our DFT code (216 atoms): 22 s on one H200.", "HISS in our DFT code: both charges' relaxations, the points of both curves, and the searches for lower electronic states (217 atoms): 594 s on one H100.", "HISS relaxation of the perfect supercell, and band edges in the primitive cell, in our DFT code (216 atoms): 27 s on one H200.", "r²SCAN in our DFT code: both charges' relaxations, the points of both curves, and the searches for lower electronic states (217 atoms): 5,260 s on 32 vCPUs (AMD EPYC 9755).", "r²SCAN relaxation of the perfect supercell, and band edges in the primitive cell, in our DFT code (216 atoms): 46 s on 32 vCPUs (AMD EPYC)."]}